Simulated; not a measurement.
{"formula": "U3Cu3Sn4", "space_group": "I-43d", "property": "plasma frequency and Fermi velocity", "method": {"name": "r²SCAN", "program": "The DFT code and BoltzTraP2 26.3.1", "known_error": "In our tests on 28 metals, its plasma frequencies missed the measured ones by 13% in the median and were mostly too high, most of all in the magnets Fe and FeSn, at 1.7 and 2.6 times the measured."}, "notes": ["BoltzTraP2 interpolated the bands from 366 irreducible k-points. The sums over the Fermi surface are at 300 K, without spin–orbit coupling. The plasma frequency is Drude's, unscreened. All electrons are taken to have one mean free path λ, which isn't calculated. Correlations that make electrons heavier are left out.", "In reality an actinide's 5f bands are much changed by spin–orbit coupling and by correlation, which are left out, so these figures are only a rough guide wherever those bands reach the Fermi level.", "These are the figures of the magnetic order that is given, and can change much with that order.", "The remaining notes are on the crystal's structure and ground state.", "A partly filled 5f shell has several states in r²SCAN, and a calculation can end in one that is up to 0.1 eV per atom above the lowest, with another gap and another ranking of the magnetic orders. In our tests, r²SCAN's volumes for metals with moments on uranium ran from 4% too small to 7% too large.", "DFT can miss strong correlation in the 5f bands of uranium, so the real states at the Fermi level may be quite different.", "r²SCAN can give a metal moments that are too large, or that the real one lacks, and can choose the wrong order."], "caution": "The crystal's structure or ground state is in some doubt; see the notes after the results.", "values": {"plasma_frequency_eV": 1.13, "rms_fermi_velocity_1e5_m_per_s": 1.27, "resistivity_times_mean_free_path_1e-16_ohm_m2": 53.3}, "structure": {"cell": {"a": 9.615}, "sites": [["U", "12a", 0.375, 0, 0.25], ["Cu", "12b", 0.875, 0, 0.25], ["Sn", "16c", 0.0812, 0.0812, 0.0812]], "relaxed_in": "r²SCAN", "starting_structure": "a calculated one from the Materials Project"}, "ground_state": {"method": "r²SCAN", "program": "dft", "energy_above_hull_meV_per_atom": 0, "magnetic_order": "antiferromagnetic"}, "notes_on_the_results": {"notes": ["On their own k-mesh, these sums have 0.67 states per eV and atom at the Fermi level.", "The remaining notes are on the crystal's structure and ground state.", "The ground state's moments on uranium are the spins alone, without the orbital moments that spin–orbit coupling brings. The real moments on uranium, and their order, may be quite different, and in many such metals they vanish.", "In its magnetic order, a distortion strains the crystal by up to 0.9% and shifts atoms by up to 0.03 Å, which is averaged out in the structure that is given."]}, "run_times": {"this_property": ["r²SCAN single point with band energies, 6 runs (20 atoms, 6×6×6 k-mesh, spin-polarised): from 13 min (bands at 183 k-points) to 24 min (bands at 59 k-points) on 16 vCPUs (AMD EPYC), summing to 2.0 h.", "BoltzTraP2, band interpolation and Boltzmann transport, 3 runs (20 atoms, 24 bands): from 4 s (150 irreducible k-points) to 5 s (59 irreducible k-points) on 4 vCPUs (AMD EPYC), summing to 13 s.", "Together these used 32 vCPU-hours."]}}